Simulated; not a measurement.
{"subject": "A step of wet etching: the Si–O bond of Si(CH₃)(OH)₂–OSiH₃, attacked in water by HF₂⁻ with NH₄⁺, with 3 further water molecules", "context": "The cluster is a free molecule that stands for one site of a low-k organosilicate, with no lattice to hold it. The etchant is met in buffered HF. Clusters and etchants are crossed systematically, so this needn't be a workable etch, and one step's rate isn't a film's etch rate.", "cluster_smiles": "C[Si:1](O)(O)[O:2][SiH3]", "etchant_smiles": "[F-:3].F.[NH4+]", "numbered_atoms": "1 is the centre, 2 leaves it, and 3 or an atom like it attacks. Protons on N, O, S and halogens are free to move, so the names are of the starting forms.", "total_charge": 0, "method": {"search": "A learned potential (OrbMol-v2), with a correction for the solvent that we fitted to DFT, searched at random for the complexes, intermediates and saddles, with protons passing directly or by way of the other molecules. It kept only paths on which the named etchant breaks the named bond, though a water may bind the centre too, and which leave the cluster's other bonds whole. So an attack by another of the molecules, on another bond or on a capping group may be faster. Most of that search ran on a quicker network that we taught to copy the potential, which then refined the lowest. All structures are closed shells, so no path by way of radicals, or of the solid's own electrons and holes, was searched.", "structures_and_vibrations": "B3LYP-D4 in PySCF, in a C-PCM continuum of water with SMD's radii (but at least 2 Å for metals), then converged the lowest candidates, followed each saddle downhill to both its ends by relaxations in short steps, and gave the vibrations, by differences of its forces. Its basis is def2-SVP on H to F, and def2-TZVP on heavier atoms without the main groups' f functions, with diffuse functions on N, chalcogens and halogens. Every structure, vibration and energy here is from DFT or beyond. ", "energies": "Final energies are single points by PySCF, in the def2-TZVPD basis with density fitting, in SMD's continuum of water at 25 °C, with SMD18's radii for Br and I and at least 2 Å for each metal. Elements past Kr have def2's scalar-relativistic core potentials, and there is no other relativity, no spin–orbit coupling and no counterpoise correction. The second continuum is C-PCM, with 1.2 times the van der Waals radii (1.32 Å for H, and at least 2.4 Å for metals) and no surface tensions. The values in a vacuum are on the same structures. There most ions with two or more negative charges don't bind their last electrons, which only the basis holds in. CCSD(T) is a composite estimate of its basis limit in a vacuum, with ωB97M-V's solvation energy added: Hartree–Fock in quadruple zeta, MP2's correlation extrapolated from triple and quadruple zeta (both by PySCF), and Psi4's DLPNO-CCSD(T) less its local MP2 in triple zeta, with its normal cut-offs, but for a tight one on pairs and looser ones on triples. The bases are jun-cc-pV(n+d)Z for H, B to F and Al to Cl, cc-pwCVnZ for the d block, and aug-cc-pwCVnZ less its highest diffuse shell for the heavier p block, with core potentials from Cu on. The d block's outer cores and the heavier p block's d shells are correlated, and other cores are frozen. On 14 small reactions of ours, the local approximation was 0.014 eV (0.6% of their mean size) from canonical CCSD(T) on average, and at most 0.04 eV (3%), and bound every complex a little too weakly.", "charges_and_bond_orders": "Charges, Wiberg's bond orders (both in intrinsic atomic orbitals) and frontier levels are ωB97M-V's in SMD. Atoms are numbered by their lines in that point's own structure, and angles are in degrees.", "free_energies": "A free energy adds to each method's energy the zero-point and thermal terms of a rigid rotor and harmonic oscillator, with Grimme's free-rotor entropy for soft modes, at 1 mol/L. Each state is the lowest arrangement that was found for it, with no symmetry number or entropy of conformers, so values are for one bond. Changes of conformer and of hydrogen bonds, the moves of protons away from an intermediate's centre or within the reactants' and products' complexes, and a metal's uptake of water are all taken to be fast.", "barriers_and_rates": "The barrier is the largest rise in free energy along the path, from the separate reactants, their complex, or any intermediate that is reached before that rise's top. B3LYP-D4, with estimated thermal terms, judges which minima off the path are so reached. But where such a minimum seemed deep enough to raise the barrier, and its way in lay within about 30 kJ/mol of that top, ωB97M-V at 25 °C settles it for all methods. Every method's barrier is along the path that is lowest by ωB97M-V, which needn't be its own lowest. Rates are Eyring's, with no tunnelling or recrossing. The continuum is that of pure water at 25 °C at every temperature, which is a rough stand-in for a hot or concentrated bath, and its own entropy is counted in the energy. Bringing molecules together costs a gas's entropy here, so a barrier from the separate reactants probably grows too fast with temperature, by roughly 15 kJ/mol in 100 K, and these rates give no reliable activation energy."}, "known_errors": "These calculations missed their check against measurements, in every method. On 31 measured rates of molecules in water, ωB97M-V's barriers are 13 kJ/mol (17%) off on average, which is over a hundredfold in rate. It orders 49 of 53 clearly different pairs of molecules' rates rightly, but its differences are about as far off as the measured ones are large. Against 19 etch rates of Si, Ge and their compounds, each taken as one site's barrier, it's 27 kJ/mol (30%) off, and orders only 16 of 21 clear pairs rightly, so it doesn't predict selectivities. Its 22 activation energies are 30 kJ/mol (51%) too low on average. No molecule tested an oxidation, fluoride's attack on Si, or any bond of Si or Ge but Si–O, and nothing tested HfO₂, ZrO₂, a low-k film or any III–V compound but AlN. For Si–O bonds, ωB97M-V's barriers are 13 kJ/mol (19%) too high on average for four methylsiloxanes with H₃O⁺ and OH⁻, but 30 (30%) too low against six etch rates of silica. In our own tests, three new searches in place of the one, with an earlier and less thorough way of following them up, moved 102 barriers by 4 kJ/mol (6%) on average, 13 of them by over 10, and by at most 26. Converging and vibrating the structures again in a triple-zeta basis on every atom moved 21 smaller cases' barriers by 1.2 kJ/mol (1.4%) on average, and by at most 4. The forces leave out the grid's response. Adding it, on a finer grid, moved 34 structures' free energies by 0.3 kJ/mol on average (0.4% of a typical barrier), and by at most 3.", "separate_reactants": {"about": "The zero of every level is the cluster alone at 1 mol/L, and the etchant together with its waters at 1 mol/L, each in the continuum. That leaves out the coming together of HF₂⁻ and NH₄⁺ from a dilute bath, whose free energy is +11 kJ/mol by ωB97M-V at 1 mol/L, from three waters round each.", "cluster": {"centre": "Si2", "centre's_charge": 1.86, "centre's_neighbours": [{"atoms": "Si2–O5", "group": "O(Si), which leaves", "length_ang": 1.635, "bond_order": 0.72, "charge": -1.02, "hydrogen_bonds_accepted": 0}, {"atoms": "Si2–C1", "group": "CH₃", "length_ang": 1.839, "bond_order": 0.8, "charge": -0.94, "angle_from_the_leaving_atom": 112}, {"atoms": "Si2–O3", "group": "OH", "length_ang": 1.648, "bond_order": 0.75, "charge": -0.91, "hydrogen_bonds_accepted": 0, "angle_from_the_leaving_atom": 110}, {"atoms": "Si2–O4", "group": "OH", "length_ang": 1.653, "bond_order": 0.74, "charge": -0.92, "hydrogen_bonds_accepted": 0, "angle_from_the_leaving_atom": 104}], "highest_filled_eV": -10.98, "lowest_empty_eV": 0.73}, "etchant_with_its_waters": {"molecules": "HF₂⁻ + NH₄⁺ + 3 H₂O", "highest_filled_eV": -11.541}}, "mechanism": "associative: the centre takes a new group, and the bond breaks afterwards", "lowest_path_found": [{"point": "the reactants' complex", "molecules": "Si₂CH₈O₃ + 2 F⁻ + NH₄⁺ + H₃O⁺ + 2 H₂O", "free_energy_at_25_C_kJ_per_mol": {"PBE0-D3(BJ)": 12.8, "r²SCAN-D4": 9.2, "LC-ωPBE-D3(BJ)": 19.4, "ωB97M-V in C-PCM": 25.7}, "energy_without_thermal_terms_by_ωB97M-V_kJ_per_mol": -41.5, "centre": "Si2", "centre's_charge": 1.83, "centre's_neighbours": [{"atoms": "Si2–O5", "group": "O(Si), which leaves", "length_ang": 1.644, "bond_order": 0.7, "charge": -1.02, "hydrogen_bonds_accepted": 0}, {"atoms": "Si2–C1", "group": "CH₃", "length_ang": 1.845, "bond_order": 0.8, "charge": -0.94, "angle_from_the_leaving_atom": 110}, {"atoms": "Si2–O3", "group": "OH", "length_ang": 1.652, "bond_order": 0.73, "charge": -0.92, "hydrogen_bonds_accepted": 1, "angle_from_the_leaving_atom": 105}, {"atoms": "Si2–O4", "group": "OH", "length_ang": 1.634, "bond_order": 0.8, "charge": -0.94, "hydrogen_bonds_accepted": 0, "angle_from_the_leaving_atom": 110}]}, {"point": "saddle 1", "what": "Between the two ends of its descents, Si2–F7 forms.", "unstable_mode_per_cm": "157i", "that_mode_mostly_changes": ["Si2–F7"], "free_energy_at_25_C_kJ_per_mol": {"ωB97M-V": 73.3, "PBE0-D3(BJ)": 70.1, "r²SCAN-D4": 60.7, "LC-ωPBE-D3(BJ)": 75.5, "ωB97M-V in C-PCM": 79.8}, "energy_without_thermal_terms_by_ωB97M-V_kJ_per_mol": -6.0, "centre": "Si2", "centre's_charge": 1.8, "centre's_neighbours": [{"atoms": "Si2–O5", "group": "O(Si), which leaves", "length_ang": 1.695, "bond_order": 0.62, "charge": -1.01, "hydrogen_bonds_accepted": 1}, {"atoms": "Si2–C1", "group": "CH₃", "length_ang": 1.853, "bond_order": 0.8, "charge": -0.93, "angle_from_the_leaving_atom": 104}, {"atoms": "Si2–O3", "group": "OH", "length_ang": 1.68, "bond_order": 0.69, "charge": -0.86, "hydrogen_bonds_accepted": 1, "angle_from_the_leaving_atom": 96}, {"atoms": "Si2–O4", "group": "OH", "length_ang": 1.667, "bond_order": 0.72, "charge": -0.88, "hydrogen_bonds_accepted": 1, "angle_from_the_leaving_atom": 96}, {"atoms": "Si2–F7", "group": "F", "length_ang": 2.241, "bond_order": 0.21, "charge": -0.72, "hydrogen_bonds_accepted": 1, "angle_from_the_leaving_atom": 170}]}, {"point": "intermediate 1", "what": "an adduct", "molecules": "Si₂CH₈O₃F⁻ + HF + NH₄⁺ + 3 H₂O", "free_energy_at_25_C_kJ_per_mol": {"ωB97M-V": 50.4, "PBE0-D3(BJ)": 50.6, "r²SCAN-D4": 44.4, "LC-ωPBE-D3(BJ)": 53.5, "ωB97M-V in C-PCM": 49.0}, "energy_without_thermal_terms_by_ωB97M-V_kJ_per_mol": -21.9, "centre": "Si2", "centre's_charge": 1.81, "centre's_neighbours": [{"atoms": "Si2–O5", "group": "O(Si), which leaves", "length_ang": 1.822, "bond_order": 0.49, "charge": -1.02, "hydrogen_bonds_accepted": 1}, {"atoms": "Si2–C1", "group": "CH₃", "length_ang": 1.875, "bond_order": 0.77, "charge": -0.93, "angle_from_the_leaving_atom": 94}, {"atoms": "Si2–O3", "group": "OH", "length_ang": 1.701, "bond_order": 0.67, "charge": -0.88, "hydrogen_bonds_accepted": 1, "angle_from_the_leaving_atom": 89}, {"atoms": "Si2–O4", "group": "OH", "length_ang": 1.703, "bond_order": 0.67, "charge": -0.87, "hydrogen_bonds_accepted": 1, "angle_from_the_leaving_atom": 89}, {"atoms": "Si2–F7", "group": "F", "length_ang": 1.736, "bond_order": 0.47, "charge": -0.67, "hydrogen_bonds_accepted": 0, "angle_from_the_leaving_atom": 171}]}, {"point": "saddle 2", "what": "Between the two ends of its descents, Si2–O5 breaks and H21 moves from F8 to O5.", "unstable_mode_per_cm": "114i", "that_mode_mostly_changes": ["Si2–O5"], "free_energy_at_25_C_kJ_per_mol": {"ωB97M-V": 58.8, "PBE0-D3(BJ)": 64.0, "r²SCAN-D4": 58.1, "LC-ωPBE-D3(BJ)": 63.6, "ωB97M-V in C-PCM": 59.8}, "energy_without_thermal_terms_by_ωB97M-V_kJ_per_mol": -0.9, "centre": "Si2", "centre's_charge": 1.85, "centre's_neighbours": [{"atoms": "Si2–O5", "group": "OH(Si), which leaves", "length_ang": 2.349, "bond_order": 0.17, "charge": -0.91, "hydrogen_bonds_accepted": 0}, {"atoms": "Si2–C1", "group": "CH₃", "length_ang": 1.85, "bond_order": 0.81, "charge": -0.93, "angle_from_the_leaving_atom": 83}, {"atoms": "Si2–O3", "group": "OH", "length_ang": 1.67, "bond_order": 0.7, "charge": -0.87, "hydrogen_bonds_accepted": 1, "angle_from_the_leaving_atom": 78}, {"atoms": "Si2–O4", "group": "OH", "length_ang": 1.646, "bond_order": 0.75, "charge": -0.9, "hydrogen_bonds_accepted": 1, "angle_from_the_leaving_atom": 80}, {"atoms": "Si2–F7", "group": "F", "length_ang": 1.667, "bond_order": 0.56, "charge": -0.62, "hydrogen_bonds_accepted": 0, "angle_from_the_leaving_atom": 175}], "other_changing_bonds": [{"atoms": "O5–H21", "length_ang": 1.047, "bond_order": 0.61}, {"atoms": "F8–H21", "length_ang": 1.387, "bond_order": 0.22}]}, {"point": "the products' complex", "molecules": "SiCH₅O₂F + SiH₄O + F⁻ + NH₄⁺ + 3 H₂O", "free_energy_at_25_C_kJ_per_mol": {"ωB97M-V": 6.6, "PBE0-D3(BJ)": 3.7, "r²SCAN-D4": -1.0, "LC-ωPBE-D3(BJ)": 9.9, "ωB97M-V in C-PCM": 11.0}, "energy_without_thermal_terms_by_ωB97M-V_kJ_per_mol": -60.4, "centre": "Si2", "centre's_charge": 1.89, "centre's_neighbours": [{"atoms": "Si2–O5", "group": "OH(Si), which leaves", "length_ang": 4.552, "bond_order": 0, "charge": -0.91, "hydrogen_bonds_accepted": 1}, {"atoms": "Si2–C1", "group": "CH₃", "length_ang": 1.835, "bond_order": 0.82, "charge": -0.94}, {"atoms": "Si2–O3", "group": "OH", "length_ang": 1.636, "bond_order": 0.76, "charge": -0.91, "hydrogen_bonds_accepted": 1}, {"atoms": "Si2–O4", "group": "OH", "length_ang": 1.626, "bond_order": 0.81, "charge": -0.93, "hydrogen_bonds_accepted": 0}, {"atoms": "Si2–F7", "group": "F", "length_ang": 1.633, "bond_order": 0.6, "charge": -0.6, "hydrogen_bonds_accepted": 0}]}], "barrier": {"at_25_C_kJ_per_mol": {"ωB97M-V": 73.3, "PBE0-D3(BJ)": 70.1, "r²SCAN-D4": 60.7, "LC-ωPBE-D3(BJ)": 75.5, "ωB97M-V in C-PCM": 79.8}, "range_over_the_methods_kJ_per_mol": 19.1, "that_range_as_percent_of_ωB97M-V's_barrier": 26, "by_ωB97M-V_it_runs": "from the separate reactants to saddle 1", "its_parts_by_ωB97M-V_kJ_per_mol": {"energy_in_a_vacuum": -22.9, "the_continuum": 17.0, "zero_point_energy": 19.4, "thermal_enthalpy": -7.1, "minus_T_times_entropy": 66.8}, "the_same_rise_by_the_structures'_B3LYP-D4_kJ_per_mol": 72.4}, "rates": [{"barrier_by_ωB97M-V_kJ_per_mol": 73.3, "log10_of_the_rate_per_second_with_1_mol_per_L_of_etchant_with_its_parts_together": {"ωB97M-V": 0.0, "PBE0-D3(BJ)": 0.5, "r²SCAN-D4": 2.2, "LC-ωPBE-D3(BJ)": -0.4, "ωB97M-V in C-PCM": -1.2}}, {"celsius": 80, "barrier_by_ωB97M-V_kJ_per_mol": 85.5, "log10_of_the_rate_per_second_with_1_mol_per_L_of_etchant_with_its_parts_together": {"ωB97M-V": 0.2, "PBE0-D3(BJ)": 0.7, "r²SCAN-D4": 2.1, "LC-ωPBE-D3(BJ)": -0.1, "ωB97M-V in C-PCM": -0.8}}], "net_reaction": {"about": "That bond's reaction with the neutral reagent, between separate molecules in the continuum with no explicit water, each at 1 mol/L but for water, which is pure. Against eight measured equilibria, ωB97M-V's net reactions are 28 kJ/mol (109%) too favourable for the four in which HF replaces a borate's OH, and 6 (47%) off on average for the rest. Against the NBS tables (Wagman et al., J. Phys. Chem. Ref. Data 11, Suppl. 2, 1982), ωB97M-V in SMD hydrates a lone HF 14 kJ/mol (43%) too weakly, and a water 4 kJ/mol (16%) too strongly, which by itself makes the side with HF too high.", "smiles": "C[Si](O)(O)O[SiH3] + F >> C[Si](O)(O)F + O[SiH3]", "free_energy_at_25_C_kJ_per_mol": {"ωB97M-V": -34.7, "PBE0-D3(BJ)": -32.7, "r²SCAN-D4": -36.9, "LC-ωPBE-D3(BJ)": -32.0, "CCSD(T)": -32.4, "ωB97M-V in C-PCM": -31.3}, "energy_without_thermal_terms_by_ωB97M-V_kJ_per_mol": -27.6}, "other_saddles_or_held_points": {"about": "These are the structures' own B3LYP-D4 energies, with no thermal terms, above the reactants' complex. None is on the paths above.", "list": [{"between": ["the products' complex", "an adduct"], "is_a_saddle": true, "energy_kJ_per_mol": 56.5, "changing_bonds_ang": ["Si–O 2.30"]}, {"between": ["intermediate 1", "an adduct"], "is_a_saddle": true, "energy_kJ_per_mol": 102.2, "changing_bonds_ang": ["O–H 2.47", "F–H 0.94"]}]}, "starts_in_the_search": 10360, "series": ["Si–OSiH₃, with OH or CH₃ on the centre, in which what changes is the number of CH₃ groups on the centre", "Si(OH)₂R–OSiH₃, in which what changes is the group R on the centre", "Si(CH₃)(OH)₂–OSiH₃ with each etchant"], "structures_ang": {"the separate cluster": ["C -0.397 -0.706 -1.971", "Si 0.187 -0.639 -0.228", "O 1.637 -1.423 -0.179", "O -0.876 -1.294 0.856", "O 0.368 0.902 0.288", "Si 0.000 2.008 1.450", "H -0.552 -1.749 -2.290", "H -1.351 -0.166 -2.078", "H 0.341 -0.245 -2.646", "H 2.095 -1.509 0.671", "H -1.137 -2.221 0.750", "H 0.542 1.575 2.761", "H 0.614 3.298 1.059", "H -1.471 2.168 1.558"], "the reactants' complex": ["C 0.277 -3.702 -0.496", "Si 0.429 -1.881 -0.248", "O -0.967 -1.077 -0.613", "O 1.675 -1.328 -1.149", "O 0.701 -1.538 1.337", "Si 0.163 -1.565 2.887", "F -1.271 -0.193 -2.985", "F 1.938 1.232 -1.342", "N 1.170 1.944 1.097", "O -1.528 1.097 0.891", "O -0.083 1.833 -2.646", "O -1.626 3.117 -0.942", "H 1.213 -4.216 -0.225", "H -0.532 -4.109 0.131", "H 0.047 -3.937 -1.548", "H -1.116 -0.785 -1.564", "H 1.809 -0.341 -1.229", "H 0.753 -2.724 3.599", "H 0.586 -0.312 3.557", "H -1.316 -1.670 2.926", "H -0.651 2.382 -2.019", "H 1.527 1.681 0.135", "H 0.172 1.654 1.179", "H 1.246 2.957 1.230", "H 1.728 1.474 1.817", "H -1.404 0.262 0.368", "H -2.192 0.904 1.569", "H 0.774 1.596 -2.127", "H -0.636 0.891 -2.828", "H -1.213 3.902 -0.550", "H -1.673 2.451 -0.212"], "saddle 1": ["C -1.138 -0.991 -2.742", "Si -0.422 -0.481 -1.110", "O -1.511 -0.033 0.088", "O 1.096 0.207 -1.105", "O 0.034 -1.951 -0.401", "Si -0.258 -3.551 -0.651", "F -0.907 1.626 -1.698", "F 0.547 2.199 2.418", "N -0.160 3.424 0.085", "O 2.563 0.788 1.222", "O 1.312 -1.522 2.111", "O -0.640 0.142 2.566", "H -0.385 -1.558 -3.315", "H -2.001 -1.658 -2.579", "H -1.469 -0.138 -3.347", "H -1.909 0.826 -0.132", "H 1.064 1.090 -1.507", "H 0.349 -4.006 -1.926", "H 0.349 -4.297 0.476", "H -1.717 -3.823 -0.692", "H 0.658 3.932 -0.267", "H -0.476 2.713 -0.642", "H -0.911 4.101 0.256", "H 1.935 -0.788 1.888", "H 0.092 2.949 0.985", "H 1.928 1.375 1.689", "H -0.111 1.108 2.534", "H 2.115 0.595 0.369", "H 0.948 -1.777 1.236", "H -1.071 0.059 1.660", "H 0.096 -0.561 2.532"], "intermediate 1": ["C 2.154 -1.449 2.067", "Si 0.781 -0.729 1.012", "O 0.594 -1.219 -0.606", "O -0.334 0.363 1.695", "O 1.770 0.688 0.438", "Si 3.271 1.284 0.670", "F -0.350 -1.985 1.410", "F -2.522 -0.052 -3.302", "N -2.039 -1.890 -1.156", "O -2.266 1.560 -1.561", "O 0.311 2.266 -1.255", "O -2.821 0.157 0.699", "H 3.033 -1.686 1.445", "H 1.852 -2.368 2.589", "H 2.484 -0.720 2.825", "H 1.063 -0.649 -1.232", "H -0.038 1.281 1.619", "H 4.328 0.324 0.250", "H 3.419 2.518 -0.146", "H 3.521 1.638 2.093", "H 0.785 2.258 -2.100", "H -2.537 -1.353 -0.421", "H -1.010 -1.738 -1.011", "H -2.309 -1.511 -2.077", "H -2.270 -2.885 -1.093", "H -2.533 1.113 -0.716", "H -2.400 0.673 -2.551", "H 0.843 1.684 -0.654", "H -1.304 1.800 -1.447", "H -3.518 0.385 1.331", "H -1.956 0.240 1.184"], "saddle 2": ["C -0.192 2.748 -1.183", "Si 0.525 1.672 0.140", "O -0.354 1.426 1.538", "O 1.472 0.407 -0.321", "O -1.135 0.174 -0.580", "Si -2.693 0.190 -0.042", "F 1.690 2.673 0.788", "F -0.738 -0.889 -2.731", "N 0.699 -2.200 0.430", "O -0.957 -3.204 -1.644", "O 4.136 0.432 0.099", "O -0.410 -1.068 2.807", "H -0.210 2.220 -2.147", "H 0.401 3.668 -1.297", "H -1.227 3.031 -0.938", "H -0.125 2.027 2.264", "H 2.447 0.482 -0.144", "H -3.176 1.581 0.145", "H -2.824 -0.533 1.246", "H -3.553 -0.483 -1.050", "H -0.948 -0.252 -1.517", "H 0.043 -2.640 -0.254", "H 1.492 -2.824 0.602", "H 1.036 -1.289 0.049", "H 0.218 -1.987 1.328", "H -1.891 -3.324 -1.414", "H -0.916 -2.327 -2.130", "H 4.592 1.106 -0.431", "H 4.373 0.645 1.016", "H -0.439 -0.181 2.380", "H -1.337 -1.281 2.993"], "the products' complex": ["C 3.122 1.069 -1.218", "Si 2.437 -0.417 -0.388", "O 0.891 -0.690 -0.846", "O 2.609 -0.345 1.228", "O -1.570 0.770 1.415", "Si -0.417 1.880 1.840", "F 3.297 -1.704 -0.908", "F -0.831 -1.639 0.801", "N -2.835 -1.795 -0.977", "O -0.467 1.041 -2.514", "O -2.843 1.021 -1.098", "O 0.983 -1.893 2.687", "H 4.186 1.203 -0.965", "H 3.036 0.973 -2.312", "H 2.573 1.970 -0.905", "H 0.229 -1.103 -0.216", "H 2.044 -0.916 1.821", "H -1.148 3.122 2.183", "H 0.515 2.153 0.717", "H 0.367 1.416 3.011", "H -1.286 -0.167 1.219", "H -2.069 -1.892 -0.265", "H -2.980 -0.767 -1.133", "H -2.559 -2.248 -1.855", "H -3.699 -2.227 -0.634", "H 0.052 0.439 -1.930", "H 0.001 1.888 -2.475", "H -2.497 1.058 -0.180", "H -2.031 1.111 -1.652", "H 0.214 -1.865 2.062", "H 0.676 -1.445 3.490"]}, "run_times": ["search by a learned potential (OrbMol-v2) plus a model of solvation (31 atoms): 899 s on 32 vCPUs (AMD EPYC).", "convergence of saddles, with the descents to their ends, by B3LYP-D4 in C-PCM water, in PySCF, 4 runs (31 atoms): 891 to 1,214 s each on 8 vCPUs (AMD EPYC, Intel Xeon).", "relaxation of the lowest candidates by B3LYP-D4 in C-PCM water, in PySCF, 4 runs (31 atoms): 60 to 477 s each on 8 vCPUs (AMD EPYC, Intel Xeon).", "vibrations by B3LYP-D4 in C-PCM water, in PySCF, 5 runs (31 atoms): 604 to 797 s each on 32 vCPUs (AMD EPYC, Intel Xeon).", "search by a learned potential (OrbMol-v2) plus a model of solvation, 2 runs (14 to 17 atoms): 100 to 483 s each on 16 vCPUs (AMD EPYC, Intel Xeon).", "relaxation of the lowest candidates by B3LYP-D4 in C-PCM water, in PySCF, 5 runs (2 to 17 atoms): 12 to 193 s each on 4 vCPUs (AMD EPYC).", "vibrations by B3LYP-D4 in C-PCM water, in PySCF, 4 runs (2 to 14 atoms): 7 to 393 s each on 4 vCPUs (AMD EPYC, Intel Xeon).", "vibrations by B3LYP-D4 in C-PCM water, in PySCF (17 atoms): 161 s on 16 vCPUs (AMD EPYC).", "search by a learned potential (OrbMol-v2) plus a model of solvation, 3 runs (2 to 10 atoms): 11 to 195 s each on 4 vCPUs (AMD EPYC).", "def2-TZVPD single points in PySCF, in four functionals in SMD water, and in ωB97M-V also in C-PCM and a vacuum, 5 runs (31 atoms): 628 to 778 s each on 8 vCPUs (AMD EPYC, Intel Xeon).", "def2-TZVPD single points in PySCF, in four functionals in SMD water, and in ωB97M-V also in C-PCM and a vacuum, 5 runs (2 to 17 atoms): 11 to 171 s each on 4 vCPUs (AMD EPYC)."]}